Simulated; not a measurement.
{"series": "On surfaces of AlF₃, AlCl(CH₃)₂ hands one Cl to a metal atom, and leaves with one of the surface's halogen atoms", "what_changes": "the face or the site", "about": "These values are gathered from the members' own records, and the series may have further members that aren't given here. A pair of members is compared in the methods that have both. The methods disagree on it if two put it in opposite orders, each by more than any stated margin, and it's otherwise too close to tell if one is within that margin. Signs are counted likewise. A percentage is null where the mean size is within the margin. Agreement between methods doesn't show that they're right.", "quantities": [{"quantity": "the barrier from the lowest earlier minimum on the surface to the saddle, in eV", "methods_and_checks": ["A model of a step in thermal atomic layer etching. Materials and reagents are varied systematically, so this pair needn't be a known or workable etch. A star marks what is bound to the surface. Each gas is the one written molecule, though some would condense or form dimers, as those of Al and Ga do strongly. Plane-wave PAW DFT on slabs in the DFT code, with no zero-point terms. A learned potential proposed the structures, r²SCAN+rVV10 converged them, and any other method is a single point on those. This sort missed our check against the temperatures at which chlorosilanes begin to exchange Cl for F on fluoride powders, which tests only an order. Over 14 cases, the path's highest point over the free reagent in r²SCAN+rVV10 put 16 of 22 like pairs (73%) in the measured order, where the mark was 75% and chance gives 50%. No other reagent or sort of surface was tested. Si(CH₃)₄, which doesn't react, lay above SiCl₄ on 5 of the 5 fluorides that have both values, where the mark was 5 of 6. No single step's measured barrier was found. RPBE has no dispersion term, so can put a state that dispersion binds, as it does a large adsorbed molecule, far too high. The methods' agreement is therefore also counted without it. A search with twice the effort and another seed led DFT to a highest saddle or a product over 0.1 eV lower in 8 of 28 repeated cases (by up to 1.19 eV), and to another sort of outcome in 3. On bare oxides alone, it found a lower one in 4 of 7. "], "members": [{"member": "amorphous AlF₃", "note": "F* + AlCl(CH₃)₂ → Cl* + AlF(CH₃)₂. Al goes to a terminal F of the same Al atom. The Al–F bond is already made at the path's start, and its forming may have a barrier. In r²SCAN+rVV10 this path's own products lie 1.2 eV above the saddle. No path was converged up to one of its minima, so a higher saddle may lie there. Its own record lists a doubt. It counts from the gas bound at another site.", "r²SCAN+rVV10": 0.99, "HSE06-D3(BJ)": 1.05, "rev-vdW-DF2": 0.92, "RPBE": 0.86, "ωB97M-V": 0.94}, {"member": "α-AlF₃(01-12) at its fivefold site", "note": "F* + AlCl(CH₃)₂ → Cl* + AlF(CH₃)₂. Al goes to a terminal F that isn't bonded to that Al atom. Once the gas had left, the ligand moved to another atom. The path rises with no saddle."}, {"member": "α-AlF₃(01-12) at its sixfold site", "note": "F* + AlCl(CH₃)₂ → Cl* + AlF(CH₃)₂. Al goes to a terminal F of the same Al atom. The Al–F bond is already made at the path's start, and its forming may have a barrier. In r²SCAN+rVV10 this path's own products lie 1.1 eV above the saddle. In r²SCAN+rVV10 another proposed path, which wasn't followed, has a saddle 0.2 eV lower. Its own record lists a doubt.", "r²SCAN+rVV10": 1.28, "HSE06-D3(BJ)": 1.32, "rev-vdW-DF2": 1.17, "RPBE": 1.22, "ωB97M-V": 1.24}, {"member": "α-AlF₃(01-12) with one added AlF₃ unit", "note": "No reliable value was found."}, {"member": "α-AlF₃(11-20)", "note": "F* + AlCl(CH₃)₂ → Cl* + AlF(CH₃)₂. Al goes to a terminal F of the same Al atom. The Al–F bond is already made at the path's start, and its forming may have a barrier. In r²SCAN+rVV10 this path's own products lie 1.9 eV above the saddle. No path was converged up to one of its minima, so a higher saddle may lie there. Its own record lists a doubt. In the adsorbed complex the gas's Cl is on a neighbouring Al. In r²SCAN+rVV10 0.43 eV of the barrier, or 77%, is its rearrangement from there to the path's start.", "r²SCAN+rVV10": 0.56, "HSE06-D3(BJ)": 0.52, "rev-vdW-DF2": 0.48, "RPBE": 0.41, "ωB97M-V": 0.49}], "agreement": {"margin": 0.03, "all methods but RPBE": {"on_each_member's_sign": {"agree": 3, "disagree": 0}, "on_each_pair's_order": {"agree": 3, "disagree": 0}}, "all methods": {"on_each_member's_sign": {"agree": 3, "disagree": 0}, "on_each_pair's_order": {"agree": 3, "disagree": 0}}, "HSE06-D3(BJ) against r²SCAN+rVV10": {"on_each_member's_sign": {"agree": 3, "disagree": 0}, "on_each_pair's_order": {"agree": 3, "disagree": 0}, "mean_difference": 0.02, "mean_absolute_difference_as_percent_of_the_mean_size": 4.9, "mean_absolute_difference_in_changes_between_members_as_percent_of_their_mean_size": 13.9}, "rev-vdW-DF2 against r²SCAN+rVV10": {"on_each_member's_sign": {"agree": 3, "disagree": 0}, "on_each_pair's_order": {"agree": 3, "disagree": 0}, "mean_difference": -0.0867, "mean_absolute_difference_as_percent_of_the_mean_size": 9.2, "mean_absolute_difference_in_changes_between_members_as_percent_of_their_mean_size": 5.6}, "ωB97M-V against r²SCAN+rVV10": {"on_each_member's_sign": {"agree": 3, "disagree": 0}, "on_each_pair's_order": {"agree": 3, "disagree": 0}, "mean_difference": -0.0533, "mean_absolute_difference_as_percent_of_the_mean_size": 5.7, "mean_absolute_difference_in_changes_between_members_as_percent_of_their_mean_size": 4.2}, "RPBE against r²SCAN+rVV10": {"on_each_member's_sign": {"agree": 3, "disagree": 0}, "on_each_pair's_order": {"agree": 3, "disagree": 0}, "mean_difference": -0.113, "mean_absolute_difference_as_percent_of_the_mean_size": 12.0, "mean_absolute_difference_in_changes_between_members_as_percent_of_their_mean_size": 12.5}}}, {"quantity": "the largest rise on the whole way from the reactants to the products, any desorption included, in eV", "methods_and_checks": ["A model of a step in thermal atomic layer etching. Materials and reagents are varied systematically, so this pair needn't be a known or workable etch. A star marks what is bound to the surface. Each gas is the one written molecule, though some would condense or form dimers, as those of Al and Ga do strongly. Plane-wave PAW DFT on slabs in the DFT code, with no zero-point terms. A learned potential proposed the structures, r²SCAN+rVV10 converged them, and any other method is a single point on those. This sort missed our check against the temperatures at which chlorosilanes begin to exchange Cl for F on fluoride powders, which tests only an order. Over 14 cases, the path's highest point over the free reagent in r²SCAN+rVV10 put 16 of 22 like pairs (73%) in the measured order, where the mark was 75% and chance gives 50%. No other reagent or sort of surface was tested. Si(CH₃)₄, which doesn't react, lay above SiCl₄ on 5 of the 5 fluorides that have both values, where the mark was 5 of 6. No single step's measured barrier was found. RPBE has no dispersion term, so can put a state that dispersion binds, as it does a large adsorbed molecule, far too high. The methods' agreement is therefore also counted without it. A search with twice the effort and another seed led DFT to a highest saddle or a product over 0.1 eV lower in 8 of 28 repeated cases (by up to 1.19 eV), and to another sort of outcome in 3. On bare oxides alone, it found a lower one in 4 of 7. "], "members": [{"member": "amorphous AlF₃", "note": "F* + AlCl(CH₃)₂ → Cl* + AlF(CH₃)₂. Al goes to a terminal F of the same Al atom. The Al–F bond is already made at the path's start, and its forming may have a barrier. In r²SCAN+rVV10 this path's own products lie 1.2 eV above the saddle. No path was converged up to one of its minima, so a higher saddle may lie there. Its own record lists a doubt. It counts from the gas bound at another site.", "r²SCAN+rVV10": 2.22, "HSE06-D3(BJ)": 2.14, "rev-vdW-DF2": 1.93, "RPBE": 1.13, "ωB97M-V": 2.14}, {"member": "α-AlF₃(01-12) at its fivefold site", "note": "F* + AlCl(CH₃)₂ → Cl* + AlF(CH₃)₂. Al goes to a terminal F that isn't bonded to that Al atom. Once the gas had left, the ligand moved to another atom. In r²SCAN+rVV10 it is the leaving molecule's desorption (with any later settling of the surface), after the exchange, from the most strongly bound state that a separate search found, into which no path was calculated. Along the path alone it's 2.36 eV. No saddle was found on its path. Its own record lists a doubt.", "r²SCAN+rVV10": 2.94, "HSE06-D3(BJ)": 2.78, "rev-vdW-DF2": 2.55, "RPBE": 1.67, "ωB97M-V": 2.85}, {"member": "α-AlF₃(01-12) at its sixfold site", "note": "F* + AlCl(CH₃)₂ → Cl* + AlF(CH₃)₂. Al goes to a terminal F of the same Al atom. The Al–F bond is already made at the path's start, and its forming may have a barrier. In r²SCAN+rVV10 this path's own products lie 1.1 eV above the saddle. In r²SCAN+rVV10 another proposed path, which wasn't followed, has a saddle 0.2 eV lower. Its own record lists a doubt.", "r²SCAN+rVV10": 2.87, "HSE06-D3(BJ)": 2.71, "rev-vdW-DF2": 2.47, "RPBE": 1.54, "ωB97M-V": 2.79}, {"member": "α-AlF₃(01-12) with one added AlF₃ unit", "note": "F* + AlCl(CH₃)₂ → Cl* + AlF(CH₃)₂. Al goes to a terminal F of the same Al atom. The Al–F bond is already made at the path's start, and its forming may have a barrier. In r²SCAN+rVV10 this path's own products lie 0.5 eV above the saddle. No path was converged up to one of its minima, so a higher saddle may lie there. In r²SCAN+rVV10 it is the leaving molecule's desorption (with any later settling of the surface), after the exchange, from the most strongly bound state that was found, into which no path was calculated. Along the path alone it's 2.41 eV. Its own record lists a doubt.", "r²SCAN+rVV10": 2.95, "HSE06-D3(BJ)": 2.79, "rev-vdW-DF2": 2.55, "RPBE": 1.65, "ωB97M-V": 2.86}, {"member": "α-AlF₃(11-20)", "note": "F* + AlCl(CH₃)₂ → Cl* + AlF(CH₃)₂. Al goes to a terminal F of the same Al atom. The Al–F bond is already made at the path's start, and its forming may have a barrier. In r²SCAN+rVV10 this path's own products lie 1.9 eV above the saddle. No path was converged up to one of its minima, so a higher saddle may lie there. In r²SCAN+rVV10 it is the leaving molecule's desorption (with any later settling of the surface), after the exchange, from the most strongly bound state that a separate search found, into which no path was calculated. Along the path alone it's 2.45 eV. Its own record lists a doubt.", "r²SCAN+rVV10": 2.56, "HSE06-D3(BJ)": 2.34, "rev-vdW-DF2": 2.1, "RPBE": 1.1, "ωB97M-V": 2.46}], "agreement": {"margin": 0.03, "all methods but RPBE": {"on_each_member's_sign": {"agree": 5, "disagree": 0}, "on_each_pair's_order": {"agree": 9, "disagree": 0, "too_close_to_tell": 1}}, "all methods": {"on_each_member's_sign": {"agree": 5, "disagree": 0}, "on_each_pair's_order": {"agree": 8, "disagree": 0, "too_close_to_tell": 2}}, "HSE06-D3(BJ) against r²SCAN+rVV10": {"on_each_member's_sign": {"agree": 5, "disagree": 0}, "on_each_pair's_order": {"agree": 9, "disagree": 0, "too_close_to_tell": 1}, "mean_difference": -0.156, "mean_absolute_difference_as_percent_of_the_mean_size": 5.8, "mean_absolute_difference_in_changes_between_members_as_percent_of_their_mean_size": 15.2}, "rev-vdW-DF2 against r²SCAN+rVV10": {"on_each_member's_sign": {"agree": 5, "disagree": 0}, "on_each_pair's_order": {"agree": 9, "disagree": 0, "too_close_to_tell": 1}, "mean_difference": -0.388, "mean_absolute_difference_as_percent_of_the_mean_size": 14.3, "mean_absolute_difference_in_changes_between_members_as_percent_of_their_mean_size": 19.0}, "ωB97M-V against r²SCAN+rVV10": {"on_each_member's_sign": {"agree": 5, "disagree": 0}, "on_each_pair's_order": {"agree": 9, "disagree": 0, "too_close_to_tell": 1}, "mean_difference": -0.088, "mean_absolute_difference_as_percent_of_the_mean_size": 3.2, "mean_absolute_difference_in_changes_between_members_as_percent_of_their_mean_size": 2.7}, "RPBE against r²SCAN+rVV10": {"on_each_member's_sign": {"agree": 5, "disagree": 0}, "on_each_pair's_order": {"agree": 8, "disagree": 0, "too_close_to_tell": 2}, "mean_difference": -1.29, "mean_absolute_difference_as_percent_of_the_mean_size": 47.6, "mean_absolute_difference_in_changes_between_members_as_percent_of_their_mean_size": 43.5}}}, {"quantity": "the saddle's energy from the gas, in eV", "methods_and_checks": ["A model of a step in thermal atomic layer etching. Materials and reagents are varied systematically, so this pair needn't be a known or workable etch. A star marks what is bound to the surface. Each gas is the one written molecule, though some would condense or form dimers, as those of Al and Ga do strongly. Plane-wave PAW DFT on slabs in the DFT code, with no zero-point terms. A learned potential proposed the structures, r²SCAN+rVV10 converged them, and any other method is a single point on those. This sort missed our check against the temperatures at which chlorosilanes begin to exchange Cl for F on fluoride powders, which tests only an order. Over 14 cases, the path's highest point over the free reagent in r²SCAN+rVV10 put 16 of 22 like pairs (73%) in the measured order, where the mark was 75% and chance gives 50%. No other reagent or sort of surface was tested. Si(CH₃)₄, which doesn't react, lay above SiCl₄ on 5 of the 5 fluorides that have both values, where the mark was 5 of 6. No single step's measured barrier was found. RPBE has no dispersion term, so can put a state that dispersion binds, as it does a large adsorbed molecule, far too high. The methods' agreement is therefore also counted without it. A search with twice the effort and another seed led DFT to a highest saddle or a product over 0.1 eV lower in 8 of 28 repeated cases (by up to 1.19 eV), and to another sort of outcome in 3. On bare oxides alone, it found a lower one in 4 of 7. "], "members": [{"member": "amorphous AlF₃", "note": "F* + AlCl(CH₃)₂ → Cl* + AlF(CH₃)₂. Al goes to a terminal F of the same Al atom. The Al–F bond is already made at the path's start, and its forming may have a barrier. In r²SCAN+rVV10 this path's own products lie 1.2 eV above the saddle. No path was converged up to one of its minima, so a higher saddle may lie there. Its own record lists a doubt.", "r²SCAN+rVV10": -1.12, "HSE06-D3(BJ)": -1.0, "rev-vdW-DF2": -0.92, "RPBE": -0.15, "ωB97M-V": -1.13}, {"member": "α-AlF₃(01-12) at its fivefold site", "note": "F* + AlCl(CH₃)₂ → Cl* + AlF(CH₃)₂. Al goes to a terminal F that isn't bonded to that Al atom. Once the gas had left, the ligand moved to another atom. The path rises with no saddle."}, {"member": "α-AlF₃(01-12) at its sixfold site", "note": "F* + AlCl(CH₃)₂ → Cl* + AlF(CH₃)₂. Al goes to a terminal F of the same Al atom. The Al–F bond is already made at the path's start, and its forming may have a barrier. In r²SCAN+rVV10 this path's own products lie 1.1 eV above the saddle. In r²SCAN+rVV10 another proposed path, which wasn't followed, has a saddle 0.2 eV lower. Its own record lists a doubt.", "r²SCAN+rVV10": -0.95, "HSE06-D3(BJ)": -0.83, "rev-vdW-DF2": -0.75, "RPBE": 0.2, "ωB97M-V": -0.93}, {"member": "α-AlF₃(01-12) with one added AlF₃ unit", "note": "F* + AlCl(CH₃)₂ → Cl* + AlF(CH₃)₂. Al goes to a terminal F of the same Al atom. The Al–F bond is already made at the path's start, and its forming may have a barrier. In r²SCAN+rVV10 this path's own products lie 0.5 eV above the saddle. No path was converged up to one of its minima, so a higher saddle may lie there. Its own record lists a doubt.", "r²SCAN+rVV10": -0.43, "HSE06-D3(BJ)": -0.4, "rev-vdW-DF2": -0.3, "RPBE": 0.09, "ωB97M-V": -0.41}, {"member": "α-AlF₃(11-20)", "note": "F* + AlCl(CH₃)₂ → Cl* + AlF(CH₃)₂. Al goes to a terminal F of the same Al atom. The Al–F bond is already made at the path's start, and its forming may have a barrier. In r²SCAN+rVV10 this path's own products lie 1.9 eV above the saddle. No path was converged up to one of its minima, so a higher saddle may lie there. Its own record lists a doubt.", "r²SCAN+rVV10": -1.84, "HSE06-D3(BJ)": -1.74, "rev-vdW-DF2": -1.52, "RPBE": -0.53, "ωB97M-V": -1.8}], "agreement": {"margin": 0.03, "all methods but RPBE": {"on_each_member's_sign": {"agree": 4, "disagree": 0}, "on_each_pair's_order": {"agree": 6, "disagree": 0}}, "all methods": {"on_each_member's_sign": {"agree": 2, "disagree": 2}, "on_each_pair's_order": {"agree": 5, "disagree": 1}}, "HSE06-D3(BJ) against r²SCAN+rVV10": {"on_each_member's_sign": {"agree": 4, "disagree": 0}, "on_each_pair's_order": {"agree": 6, "disagree": 0}, "mean_difference": 0.0925, "mean_absolute_difference_as_percent_of_the_mean_size": 8.5, "mean_absolute_difference_in_changes_between_members_as_percent_of_their_mean_size": 6.6}, "rev-vdW-DF2 against r²SCAN+rVV10": {"on_each_member's_sign": {"agree": 4, "disagree": 0}, "on_each_pair's_order": {"agree": 6, "disagree": 0}, "mean_difference": 0.213, "mean_absolute_difference_as_percent_of_the_mean_size": 19.6, "mean_absolute_difference_in_changes_between_members_as_percent_of_their_mean_size": 13.0}, "ωB97M-V against r²SCAN+rVV10": {"on_each_member's_sign": {"agree": 4, "disagree": 0}, "on_each_pair's_order": {"agree": 6, "disagree": 0}, "mean_difference": 0.0175, "mean_absolute_difference_as_percent_of_the_mean_size": 2.1, "mean_absolute_difference_in_changes_between_members_as_percent_of_their_mean_size": 3.4}, "RPBE against r²SCAN+rVV10": {"on_each_member's_sign": {"agree": 2, "disagree": 2}, "on_each_pair's_order": {"agree": 5, "disagree": 1}, "mean_difference": 0.988, "mean_absolute_difference_as_percent_of_the_mean_size": 91.0, "mean_absolute_difference_in_changes_between_members_as_percent_of_their_mean_size": 58.0}}}, {"quantity": "the adsorption energy, in eV", "methods_and_checks": ["A model of a step in thermal atomic layer etching. Materials and reagents are varied systematically, so this pair needn't be a known or workable etch. A star marks what is bound to the surface. Each gas is the one written molecule, though some would condense or form dimers, as those of Al and Ga do strongly. Plane-wave PAW DFT on slabs in the DFT code, with no zero-point terms. A learned potential proposed the structures, r²SCAN+rVV10 converged them, and any other method is a single point on those. This sort missed our check against the temperatures at which chlorosilanes begin to exchange Cl for F on fluoride powders, which tests only an order. Over 14 cases, the path's highest point over the free reagent in r²SCAN+rVV10 put 16 of 22 like pairs (73%) in the measured order, where the mark was 75% and chance gives 50%. No other reagent or sort of surface was tested. Si(CH₃)₄, which doesn't react, lay above SiCl₄ on 5 of the 5 fluorides that have both values, where the mark was 5 of 6. No single step's measured barrier was found. RPBE has no dispersion term, so can put a state that dispersion binds, as it does a large adsorbed molecule, far too high. The methods' agreement is therefore also counted without it. A search with twice the effort and another seed led DFT to a highest saddle or a product over 0.1 eV lower in 8 of 28 repeated cases (by up to 1.19 eV), and to another sort of outcome in 3. On bare oxides alone, it found a lower one in 4 of 7. "], "members": [{"member": "amorphous AlF₃", "note": "F* + AlCl(CH₃)₂ → Cl* + AlF(CH₃)₂. The gas is bound as an adduct, by its Al to the surface's F. Its own record lists a doubt.", "r²SCAN+rVV10": -2.11, "HSE06-D3(BJ)": -2.05, "rev-vdW-DF2": -1.84, "RPBE": -1.01, "ωB97M-V": -2.06}, {"member": "α-AlF₃(01-12) at its fivefold site", "note": "No reliable value was found."}, {"member": "α-AlF₃(01-12) at its sixfold site", "note": "F* + AlCl(CH₃)₂ → Cl* + AlF(CH₃)₂. The gas is bound as an adduct, by its Al to the surface's F. Its own record lists a doubt.", "r²SCAN+rVV10": -2.34, "HSE06-D3(BJ)": -2.25, "rev-vdW-DF2": -2.04, "RPBE": -1.13, "ωB97M-V": -2.29}, {"member": "α-AlF₃(01-12) with one added AlF₃ unit", "note": "F* + AlCl(CH₃)₂ → Cl* + AlF(CH₃)₂. The gas is bound as an adduct, by its Al to the surface's F. Its own record lists a doubt.", "r²SCAN+rVV10": -2.31, "HSE06-D3(BJ)": -2.21, "rev-vdW-DF2": -1.96, "RPBE": -0.96, "ωB97M-V": -2.25}, {"member": "α-AlF₃(11-20)", "note": "F* + AlCl(CH₃)₂ → Cl* + AlF(CH₃)₂. The gas is bound as an adduct, by its Al to the surface's F. Its own record lists a doubt.", "r²SCAN+rVV10": -2.4, "HSE06-D3(BJ)": -2.26, "rev-vdW-DF2": -2.0, "RPBE": -0.94, "ωB97M-V": -2.29}], "agreement": {"margin": 0.03, "all methods but RPBE": {"on_each_member's_sign": {"agree": 4, "disagree": 0}, "on_each_pair's_order": {"agree": 4, "disagree": 1, "too_close_to_tell": 1}}, "all methods": {"on_each_member's_sign": {"agree": 4, "disagree": 0}, "on_each_pair's_order": {"agree": 1, "disagree": 3, "too_close_to_tell": 2}}, "HSE06-D3(BJ) against r²SCAN+rVV10": {"on_each_member's_sign": {"agree": 4, "disagree": 0}, "on_each_pair's_order": {"agree": 4, "disagree": 0, "too_close_to_tell": 2}, "mean_difference": 0.0975, "mean_absolute_difference_as_percent_of_the_mean_size": 4.3, "mean_absolute_difference_in_changes_between_members_as_percent_of_their_mean_size": 27.8}, "rev-vdW-DF2 against r²SCAN+rVV10": {"on_each_member's_sign": {"agree": 4, "disagree": 0}, "on_each_pair's_order": {"agree": 4, "disagree": 1, "too_close_to_tell": 1}, "mean_difference": 0.33, "mean_absolute_difference_as_percent_of_the_mean_size": 14.4, "mean_absolute_difference_in_changes_between_members_as_percent_of_their_mean_size": 48.9}, "ωB97M-V against r²SCAN+rVV10": {"on_each_member's_sign": {"agree": 4, "disagree": 0}, "on_each_pair's_order": {"agree": 4, "disagree": 0, "too_close_to_tell": 2}, "mean_difference": 0.0675, "mean_absolute_difference_as_percent_of_the_mean_size": 2.9, "mean_absolute_difference_in_changes_between_members_as_percent_of_their_mean_size": 21.1}, "RPBE against r²SCAN+rVV10": {"on_each_member's_sign": {"agree": 4, "disagree": 0}, "on_each_pair's_order": {"agree": 1, "disagree": 3, "too_close_to_tell": 2}, "mean_difference": 1.28, "mean_absolute_difference_as_percent_of_the_mean_size": 55.9, "mean_absolute_difference_in_changes_between_members_as_percent_of_their_mean_size": 135.6}}}, {"quantity": "the reaction energy, in eV", "methods_and_checks": ["A model of a step in thermal atomic layer etching. Materials and reagents are varied systematically, so this pair needn't be a known or workable etch. A star marks what is bound to the surface. Each gas is the one written molecule, though some would condense or form dimers, as those of Al and Ga do strongly. Plane-wave PAW DFT on slabs in the DFT code, with no zero-point terms. A learned potential proposed the structures, r²SCAN+rVV10 converged them, and any other method is a single point on those. This sort missed our check against the temperatures at which chlorosilanes begin to exchange Cl for F on fluoride powders, which tests only an order. Over 14 cases, the path's highest point over the free reagent in r²SCAN+rVV10 put 16 of 22 like pairs (73%) in the measured order, where the mark was 75% and chance gives 50%. No other reagent or sort of surface was tested. Si(CH₃)₄, which doesn't react, lay above SiCl₄ on 5 of the 5 fluorides that have both values, where the mark was 5 of 6. No single step's measured barrier was found. RPBE has no dispersion term, so can put a state that dispersion binds, as it does a large adsorbed molecule, far too high. The methods' agreement is therefore also counted without it. A search with twice the effort and another seed led DFT to a highest saddle or a product over 0.1 eV lower in 8 of 28 repeated cases (by up to 1.19 eV), and to another sort of outcome in 3. On bare oxides alone, it found a lower one in 4 of 7. "], "members": [{"member": "amorphous AlF₃", "note": "F* + AlCl(CH₃)₂ → Cl* + AlF(CH₃)₂. Its own record lists a doubt.", "r²SCAN+rVV10": 0.11, "HSE06-D3(BJ)": 0.09, "rev-vdW-DF2": 0.08, "RPBE": 0.12, "ωB97M-V": 0.08}, {"member": "α-AlF₃(01-12) at its fivefold site", "note": "F* + AlCl(CH₃)₂ → Cl* + AlF(CH₃)₂. Once the gas had left, the ligand moved to another atom. A first search with the ligand held on the reacting atom put it 0.6 eV higher in r²SCAN+rVV10. Its own record lists a doubt.", "r²SCAN+rVV10": 0.14, "HSE06-D3(BJ)": 0.1, "rev-vdW-DF2": 0.11, "RPBE": 0.21, "ωB97M-V": 0.1}, {"member": "α-AlF₃(01-12) at its sixfold site", "note": "F* + AlCl(CH₃)₂ → Cl* + AlF(CH₃)₂. Its own record lists a doubt.", "r²SCAN+rVV10": 0.13, "HSE06-D3(BJ)": 0.1, "rev-vdW-DF2": 0.1, "RPBE": 0.21, "ωB97M-V": 0.1}, {"member": "α-AlF₃(01-12) with one added AlF₃ unit", "note": "F* + AlCl(CH₃)₂ → Cl* + AlF(CH₃)₂. Its own record lists a doubt.", "r²SCAN+rVV10": 0.1, "HSE06-D3(BJ)": 0.08, "rev-vdW-DF2": 0.07, "RPBE": 0.09, "ωB97M-V": 0.07}, {"member": "α-AlF₃(11-20)", "note": "F* + AlCl(CH₃)₂ → Cl* + AlF(CH₃)₂. Its own record lists a doubt.", "r²SCAN+rVV10": 0.05, "HSE06-D3(BJ)": 0.04, "rev-vdW-DF2": 0.04, "RPBE": 0.16, "ωB97M-V": 0.02}], "agreement": {"margin": 0.03, "all methods but RPBE": {"on_each_member's_sign": {"agree": 4, "disagree": 0, "too_close_to_tell": 1}, "on_each_pair's_order": {"agree": 3, "disagree": 0, "too_close_to_tell": 7}}, "all methods": {"on_each_member's_sign": {"agree": 4, "disagree": 0, "too_close_to_tell": 1}, "on_each_pair's_order": {"agree": 2, "disagree": 2, "too_close_to_tell": 6}}, "HSE06-D3(BJ) against r²SCAN+rVV10": {"on_each_member's_sign": {"agree": 5, "disagree": 0}, "on_each_pair's_order": {"agree": 4, "disagree": 0, "too_close_to_tell": 6}, "mean_difference": -0.024, "mean_absolute_difference_as_percent_of_the_mean_size": 22.6, "mean_absolute_difference_in_changes_between_members_as_percent_of_their_mean_size": 33.3}, "rev-vdW-DF2 against r²SCAN+rVV10": {"on_each_member's_sign": {"agree": 5, "disagree": 0}, "on_each_pair's_order": {"agree": 4, "disagree": 0, "too_close_to_tell": 6}, "mean_difference": -0.026, "mean_absolute_difference_as_percent_of_the_mean_size": 24.5, "mean_absolute_difference_in_changes_between_members_as_percent_of_their_mean_size": 19.0}, "ωB97M-V against r²SCAN+rVV10": {"on_each_member's_sign": {"agree": 4, "disagree": 0, "too_close_to_tell": 1}, "on_each_pair's_order": {"agree": 4, "disagree": 0, "too_close_to_tell": 6}, "mean_difference": -0.032, "mean_absolute_difference_as_percent_of_the_mean_size": 30.2, "mean_absolute_difference_in_changes_between_members_as_percent_of_their_mean_size": 9.5}, "RPBE against r²SCAN+rVV10": {"on_each_member's_sign": {"agree": 5, "disagree": 0}, "on_each_pair's_order": {"agree": 3, "disagree": 2, "too_close_to_tell": 5}, "mean_difference": 0.052, "mean_absolute_difference_as_percent_of_the_mean_size": 52.8, "mean_absolute_difference_in_changes_between_members_as_percent_of_their_mean_size": 147.6}}}]}